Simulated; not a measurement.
{"formula": "Cu3NbS4", "space_group": "P-43m", "property": "relaxed structure and ground state", "method": {"name": "rev-vdW-DF2", "program": "VASP 6.6.1", "in_general": "The crystal is relaxed with density functional theory in VASP, a plane-wave PAW code, using rev-vdW-DF2, a nonlocal van der Waals functional, with spin. DFT starts from a learned potential's guess (PET-MAD or PET-OMat) where that lies near the starting structure, and from the starting structure too where the guess goes far. A few collinear magnetic orders are tried wherever a moment survives, and the relaxation keeps the starting symmetry unless such an order lowers it. All this is at 0 K, for perfectly ordered crystals, without zero-point energy, spin–orbit coupling or a Hubbard U. VASP gives the energies, forces and stresses, and our own optimiser moves the atoms and the cell, with the stress corrected for the finite cutoff."}, "values": {"volume_Å3_per_atom": 20.44, "density_g_per_cm3": 4.18, "formation_energy_eV_per_atom": -0.625, "band_gap_eV": 1.63, "least_direct_gap_eV": 2.06, "magnetic_order": "none"}, "structure": {"cell": {"a": 5.469}, "sites": [["Cu", "3c", 0, 0.5, 0.5], ["Nb", "1b", 0.5, 0.5, 0.5], ["S", "4e", 0.2545, 0.2545, 0.2545]], "relaxed_in": "rev-vdW-DF2", "starting_structure": "a measured one from the Crystallography Open Database", "before_relaxation": {"space_group": "P-43m", "cell": {"a": 5.5}, "sites": [["Cu", "3c", 0, 0.5, 0.5], ["Nb", "1b", 0.5, 0.5, 0.5], ["S", "4e", 0.2574, 0.2574, 0.2574]]}}, "measured": ["Measured at 294 K: a = 5.500 Å (Kars et al., Acta Crystallographica E, 2005; COD 2206580). The relaxed volume is 1.7% smaller. In the measured cell, the relaxed fractional coordinates put every atom within 0.03 Å of its measured place."], "notes_on_the_results": {"notes": ["Relaxed Cu₃NbS₄: space group P-43m, 8 atoms in the primitive cell, 20.44 Å³ per atom, 4.18 g/cm³", "Neighbours: Cu has 4 S at 2.35 Å and 2 Nb at 2.73 Å [CuS₄ tetrahedron]. Nb has 4 S at 2.33 Å and 6 Cu at 2.73 Å [NbS₄ tetrahedron]. S has 1 Nb at 2.33 Å and 3 Cu at 2.35 Å. The shortest Cu–Cu distance is 3.87 Å.", "Formation energy: −0.625 eV per atom, from fcc Cu (space group Fm-3m), bcc Nb (space group Im-3m) and orthorhombic S₈ (space group Fddd).", "Magnetism: no moments survive from a start with parallel spins.", "Band gap (rev-vdW-DF2): 1.63 eV, indirect, from R to X. The least direct gap is 2.06 eV, at X."]}, "run_times": {"this_calculation": ["VASP, rev-vdW-DF2 single point, 2 runs (8 atoms): 59 s (32 k-points, spin-polarised, light settings) and 62 s (128 k-points) on 16 vCPUs (AMD EPYC).", "The learned potential PET-OMat, finite-difference Hessian to precondition DFT's relaxation (8 atoms): 9 s on 4 vCPUs (AMD EPYC).", "VASP, rev-vdW-DF2 relaxation (8 atoms, 32 k-points, 3 steps): 1.9 min on 16 vCPUs (AMD EPYC).", "VASP, rev-vdW-DF2 single point with band energies (8 atoms, 54 k-points, bands at 71 k-points): 54 s on 16 vCPUs (AMD EPYC).", "Together these used 78 vCPU-minutes."]}}